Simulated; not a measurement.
{"material": "amorphous La₀.₉Si₀.₁O₁.₅₅ on 4H-SiC", "family": "amorphous insulators on GaN and silicon carbide", "design": {"channel": "4H-SiC", "host": "La", "guest": "Si", "share": 0.1, "nitrogen": 0}, "what": "one periodic stack of amorphous La₀.₉Si₀.₁O₁.₅₅ and 4H-SiC(0001), with two interfaces", "formula": "La30C120H24O63Si123", "method": "Quenched from the melt with the learned potential PET-MAD, and partly relaxed in r²SCAN with the channel's inner planes held. The barriers use this stack's line-up, HSE06 edges for the channel, and dielectric-dependent PBE0 edges for the vibrating glass. The channel is two mirrored halves, whose backs are capped with hydrogen and face each other across a gap.", "check_against_measurements": {"summary": "Barriers for holes were compared with 18 photoemission values from three groups, mostly of simple oxides on GaN. A change of insulator within one group's values was 0.63 eV off, against 1.03 eV for predicting no change, but among the metal oxides alone it was hardly better than predicting no change. Barriers for electrons failed the same check (1.6 eV off, no better than no change), and oxynitrides, the interface's own dipole and the other properties are unchecked.", "properties": {"barrier for holes": {"bar": "missed, with an error in a change of 0.63 eV, where 0.5 was allowed and predicting no change gives 1.03", "least_change_taken_as_resolved": "0.65 eV"}}, "failed": {"barrier for electrons": "an error in a change of 1.63 eV, against a bar of 0.50 and 1.60 for predicting no change"}}, "known_limit": "Against 12 measured cases on GaN and SiC, ten of this method's conduction edges were within about 0.8 eV, as often high as low. MgO's was about 3 eV too low, and that of an oxide of Al and Ti 1.5 eV too high. So a change in the barrier for electrons between insulators was no better than predicting none.", "caveats": ["By our own rule, a cell is partly crystallised if its cations' strongest Bragg peak is over half a perfect crystal's. Glassy ones have 0.15 to 0.4 of it, and some lie between.", "The hybrid's gaps of these glasses can miss those of real films by about 2 eV either way. Silica's is 9.9 eV against a measured 8.9 (Afanas'ev and Stesmans, 2000), and MgO's barriers on GaN are 2.3 eV for holes and 0.1 for electrons, against a measured 1.2 and 2.8 (Supardan and colleagues, 2019)."], "quench_ps": 13.8, "partly_crystallised": false, "strongest_bragg_peak_of_the_cations": 0.491, "barriers_ev": {"electrons": 1.362, "holes": 0.936}, "r2scan_gap_at_one_k_point_ev": 1.302, "largest_force_left_ev_angstrom": 0.079, "structure_from_learned_potential": {"lattice_angstrom": [[9.228, 5.328, 0.0], [-9.228, 5.328, 0.0], [0.0, 0.0, 46.103]], "sites_fractional": [["Si", 0.9981, 0.4974, 0.5952], ["Si", 0.1676, 0.8398, 0.5929], ["Si", 0.9999, 0.0023, 0.5938], ["Si", 0.1622, 0.3335, 0.5954], ["Si", 0.3331, 0.67, 0.5962], ["Si", 0.3313, 0.169, 0.593], ["Si", 0.5032, 0.503, 0.5953], ["Si", 0.6638, 0.8356, 0.5967], ["Si", 0.5011, 0.0093, 0.5943], ["Si", 0.6676, 0.3348, 0.5925], ["Si", 0.832, 0.6688, 0.5952], ["Si", 0.8296, 0.167, 0.5946], ["C", 0.1656, 0.6692, 0.5819], ["C", 0.333, 0.0039, 0.5796], ["C", 0.1654, 0.1691, 0.5802], ["C", 0.3332, 0.5018, 0.5821], ["C", 0.4989, 0.8377, 0.5818], ["C", 0.4986, 0.3346, 0.5808], ["C", 0.6666, 0.6701, 0.5813], ["C", 0.8321, 1.0, 0.5816], ["C", 0.6668, 0.1692, 0.5794], ["C", 0.8342, 0.5035, 0.5808], ["C", 0.9986, 0.8347, 0.5804], ["C", 0.9979, 0.3331, 0.5805], ["Si", 0.1666, 0.667, 0.5403], ["Si", 0.3333, 0.0005, 0.5392], ["Si", 0.1663, 0.1673, 0.5396], ["Si", 0.3334, 0.5005, 0.5406], ["Si", 0.4999, 0.8339, 0.5405], ["Si", 0.5, 0.3336, 0.5397], ["Si", 0.6665, 0.6675, 0.5403], ["Si", 0.8328, 0.9996, 0.5403], ["Si", 0.6669, 0.1673, 0.5393], ["Si", 0.8333, 0.5002, 0.5399], ["Si", 0.9994, 0.8332, 0.5396], ["Si", 0.9996, 0.3332, 0.5399], ["C", 0.1667, 0.5, 0.5263], ["C", 0.3333, 0.8333, 0.5263], ["C", 0.1667, 1.0, 0.5263], ["C", 0.3333, 0.3333, 0.5263], ["C", 0.5, 0.6667, 0.5263], ["C", 0.5, 0.1667, 0.5263], ["C", 0.6667, 0.5, 0.5263], ["C", 0.8333, 0.8333, 0.5263], ["C", 0.6667, 1.0, 0.5263], ["C", 0.8333, 0.3333, 0.5263], ["C", 0.0, 0.6667, 0.5263], ["C", 0.0, 0.1667, 0.5263], ["Si", 0.1667, 0.5, 0.4852], ["Si", 0.3333, 0.8333, 0.4852], ["Si", 0.1667, 1.0, 0.4852], ["Si", 0.3333, 0.3333, 0.4852], ["Si", 0.5, 0.6667, 0.4852], ["Si", 0.5, 0.1667, 0.4852], ["Si", 0.6667, 0.5, 0.4852], ["Si", 0.8333, 0.8333, 0.4852], ["Si", 0.6667, 1.0, 0.4852], ["Si", 0.8333, 0.3333, 0.4852], ["Si", 0.0, 0.6667, 0.4852], ["Si", 0.0, 0.1667, 0.4852], ["C", 0.1667, 0.6667, 0.4715], ["C", 0.3333, 0.0, 0.4715], ["C", 0.1667, 0.1667, 0.4715], ["C", 0.3333, 0.5, 0.4715], ["C", 0.5, 0.8333, 0.4715], ["C", 0.5, 0.3333, 0.4715], ["C", 0.6667, 0.6667, 0.4715], ["C", 0.8333, 0.0, 0.4715], ["C", 0.6667, 0.1667, 0.4715], ["C", 0.8333, 0.5, 0.4715], ["C", 0.0, 0.8333, 0.4715], ["C", 0.0, 0.3333, 0.4715], ["Si", 0.1667, 0.6667, 0.4306], ["Si", 0.3333, 0.0, 0.4306], ["Si", 0.1667, 0.1667, 0.4306], ["Si", 0.3333, 0.5, 0.4306], ["Si", 0.5, 0.8333, 0.4306], ["Si", 0.5, 0.3333, 0.4306], ["Si", 0.6667, 0.6667, 0.4306], ["Si", 0.8333, 0.0, 0.4306], ["Si", 0.6667, 0.1667, 0.4306], ["Si", 0.8333, 0.5, 0.4306], ["Si", 0.0, 0.8333, 0.4306], ["Si", 0.0, 0.3333, 0.4306], ["C", 1.0, 0.5, 0.417], ["C", 0.1667, 0.8333, 0.417], ["C", 0.0, 0.0, 0.417], ["C", 0.1667, 0.3333, 0.417], ["C", 0.3333, 0.6667, 0.417], ["C", 0.3333, 0.1667, 0.417], ["C", 0.5, 0.5, 0.417], ["C", 0.6667, 0.8333, 0.417], ["C", 0.5, 1.0, 0.417], ["C", 0.6667, 0.3333, 0.417], ["C", 0.8333, 0.6667, 0.417], ["C", 0.8333, 0.1667, 0.417], ["Si", 1.0, 0.5, 0.376], ["Si", 0.1667, 0.8333, 0.376], ["Si", 0.0, 0.0, 0.376], ["Si", 0.1667, 0.3333, 0.376], ["Si", 0.3333, 0.6667, 0.376], ["Si", 0.3333, 0.1667, 0.376], ["Si", 0.5, 0.5, 0.376], ["Si", 0.6667, 0.8333, 0.376], ["Si", 0.5, 1.0, 0.376], ["Si", 0.6667, 0.3333, 0.376], ["Si", 0.8333, 0.6667, 0.376], ["Si", 0.8333, 0.1667, 0.376], ["C", 0.1667, 0.6667, 0.3623], ["C", 0.3333, 0.0, 0.3623], ["C", 0.1667, 0.1667, 0.3623], ["C", 0.3333, 0.5, 0.3623], ["C", 0.5, 0.8333, 0.3623], ["C", 0.5, 0.3333, 0.3623], ["C", 0.6667, 0.6667, 0.3623], ["C", 0.8333, 0.0, 0.3623], ["C", 0.6667, 0.1667, 0.3623], ["C", 0.8333, 0.5, 0.3623], ["C", 0.0, 0.8333, 0.3623], ["C", 0.0, 0.3333, 0.3623], ["H", 0.1667, 0.6667, 0.3391], ["H", 0.3333, 0.0, 0.3391], ["H", 0.1667, 0.1667, 0.3391], ["H", 0.3333, 0.5, 0.3391], ["H", 0.5, 0.8333, 0.3391], ["H", 0.5, 0.3333, 0.3391], ["H", 0.6667, 0.6667, 0.3391], ["H", 0.8333, 0.0, 0.3391], ["H", 0.6667, 0.1667, 0.3391], ["H", 0.8333, 0.5, 0.3391], ["H", 0.0, 0.8333, 0.3391], ["H", 0.0, 0.3333, 0.3391], ["Si", 0.9914, 0.4946, 0.9997], ["Si", 0.168, 0.8318, 0.9967], ["Si", 0.001, 0.0061, 0.9992], ["Si", 0.1698, 0.341, 0.9997], ["Si", 0.3366, 0.6669, 0.9993], ["Si", 0.3369, 0.162, 0.9996], ["Si", 0.5013, 0.4991, 0.9985], ["Si", 0.6679, 0.8329, 0.0012], ["Si", 0.503, 0.9986, 0.9993], ["Si", 0.6667, 0.3339, 0.0028], ["Si", 0.8317, 0.668, 0.0004], ["Si", 0.8352, 0.1646, 0.9988], ["C", 0.1644, 0.664, 0.0119], ["C", 0.3335, 0.9954, 0.0131], ["C", 0.1701, 0.1696, 0.0124], ["C", 0.3375, 0.5021, 0.0138], ["C", 0.5008, 0.8334, 0.0141], ["C", 0.4982, 0.332, 0.0138], ["C", 0.6654, 0.6644, 0.0141], ["C", 0.8355, 0.0014, 0.014], ["C", 0.6699, 0.1666, 0.0131], ["C", 0.8322, 0.5024, 0.0148], ["C", 0.0026, 0.8371, 0.0117], ["C", 0.9984, 0.3318, 0.0134], ["Si", 0.1664, 0.6666, 0.0536], ["Si", 0.3328, 0.9984, 0.0541], ["Si", 0.1673, 0.1672, 0.054], ["Si", 0.3345, 0.5006, 0.0544], ["Si", 0.4996, 0.8331, 0.0546], ["Si", 0.4998, 0.3334, 0.0547], ["Si", 0.6658, 0.6657, 0.0546], ["Si", 0.8341, 0.0007, 0.0547], ["Si", 0.6675, 0.1667, 0.0545], ["Si", 0.8329, 0.5002, 0.0552], ["Si", 0.001, 0.8345, 0.0538], ["Si", 0.9996, 0.3329, 0.0543], ["C", 0.1667, 0.5, 0.0681], ["C", 0.3333, 0.8333, 0.0681], ["C", 0.1667, 1.0, 0.0681], ["C", 0.3333, 0.3333, 0.0681], ["C", 0.5, 0.6667, 0.0681], ["C", 0.5, 0.1667, 0.0681], ["C", 0.6667, 0.5, 0.0681], ["C", 0.8333, 0.8333, 0.0681], ["C", 0.6667, 1.0, 0.0681], ["C", 0.8333, 0.3333, 0.0681], ["C", 0.0, 0.6667, 0.0681], ["C", 0.0, 0.1667, 0.0681], ["Si", 0.1667, 0.5, 0.1092], ["Si", 0.3333, 0.8333, 0.1092], ["Si", 0.1667, 1.0, 0.1092], ["Si", 0.3333, 0.3333, 0.1092], ["Si", 0.5, 0.6667, 0.1092], ["Si", 0.5, 0.1667, 0.1092], ["Si", 0.6667, 0.5, 0.1092], ["Si", 0.8333, 0.8333, 0.1092], ["Si", 0.6667, 1.0, 0.1092], ["Si", 0.8333, 0.3333, 0.1092], ["Si", 0.0, 0.6667, 0.1092], ["Si", 0.0, 0.1667, 0.1092], ["C", 0.1667, 0.6667, 0.1229], ["C", 0.3333, 0.0, 0.1229], ["C", 0.1667, 0.1667, 0.1229], ["C", 0.3333, 0.5, 0.1229], ["C", 0.5, 0.8333, 0.1229], ["C", 0.5, 0.3333, 0.1229], ["C", 0.6667, 0.6667, 0.1229], ["C", 0.8333, 0.0, 0.1229], ["C", 0.6667, 0.1667, 0.1229], ["C", 0.8333, 0.5, 0.1229], ["C", 0.0, 0.8333, 0.1229], ["C", 0.0, 0.3333, 0.1229], ["Si", 0.1667, 0.6667, 0.1639], ["Si", 0.3333, 0.0, 0.1639], ["Si", 0.1667, 0.1667, 0.1639], ["Si", 0.3333, 0.5, 0.1639], ["Si", 0.5, 0.8333, 0.1639], ["Si", 0.5, 0.3333, 0.1639], ["Si", 0.6667, 0.6667, 0.1639], ["Si", 0.8333, 0.0, 0.1639], ["Si", 0.6667, 0.1667, 0.1639], ["Si", 0.8333, 0.5, 0.1639], ["Si", 0.0, 0.8333, 0.1639], ["Si", 0.0, 0.3333, 0.1639], ["C", 1.0, 0.5, 0.1774], ["C", 0.1667, 0.8333, 0.1774], ["C", 0.0, 0.0, 0.1774], ["C", 0.1667, 0.3333, 0.1774], ["C", 0.3333, 0.6667, 0.1774], ["C", 0.3333, 0.1667, 0.1774], ["C", 0.5, 0.5, 0.1774], ["C", 0.6667, 0.8333, 0.1774], ["C", 0.5, 1.0, 0.1774], ["C", 0.6667, 0.3333, 0.1774], ["C", 0.8333, 0.6667, 0.1774], ["C", 0.8333, 0.1667, 0.1774], ["Si", 1.0, 0.5, 0.2185], ["Si", 0.1667, 0.8333, 0.2185], ["Si", 0.0, 0.0, 0.2185], ["Si", 0.1667, 0.3333, 0.2185], ["Si", 0.3333, 0.6667, 0.2185], ["Si", 0.3333, 0.1667, 0.2185], ["Si", 0.5, 0.5, 0.2185], ["Si", 0.6667, 0.8333, 0.2185], ["Si", 0.5, 1.0, 0.2185], ["Si", 0.6667, 0.3333, 0.2185], ["Si", 0.8333, 0.6667, 0.2185], ["Si", 0.8333, 0.1667, 0.2185], ["C", 0.1667, 0.6667, 0.2321], ["C", 0.3333, 0.0, 0.2321], ["C", 0.1667, 0.1667, 0.2321], ["C", 0.3333, 0.5, 0.2321], ["C", 0.5, 0.8333, 0.2321], ["C", 0.5, 0.3333, 0.2321], ["C", 0.6667, 0.6667, 0.2321], ["C", 0.8333, 0.0, 0.2321], ["C", 0.6667, 0.1667, 0.2321], ["C", 0.8333, 0.5, 0.2321], ["C", 0.0, 0.8333, 0.2321], ["C", 0.0, 0.3333, 0.2321], ["H", 0.1667, 0.6667, 0.2553], ["H", 0.3333, 0.0, 0.2553], ["H", 0.1667, 0.1667, 0.2553], ["H", 0.3333, 0.5, 0.2553], ["H", 0.5, 0.8333, 0.2553], ["H", 0.5, 0.3333, 0.2553], ["H", 0.6667, 0.6667, 0.2553], ["H", 0.8333, 0.0, 0.2553], ["H", 0.6667, 0.1667, 0.2553], ["H", 0.8333, 0.5, 0.2553], ["H", 0.0, 0.8333, 0.2553], ["H", 0.0, 0.3333, 0.2553], ["O", 0.4794, 0.703, 0.6929], ["O", 0.1709, 0.0068, 0.6775], ["La", 0.8715, 0.5388, 0.7308], ["La", 0.5364, 0.6473, 0.8039], ["O", 0.5962, 0.1317, 0.7935], ["O", 0.3937, 0.7487, 0.8083], ["La", 0.7992, 0.1229, 0.8114], ["O", 0.5239, 0.4456, 0.6872], ["La", 0.0845, 0.2931, 0.8705], ["O", 0.6765, 0.8351, 0.9668], ["O", 0.8692, 0.6978, 0.6952], ["O", 0.711, 0.6016, 0.7682], ["O", 0.2835, 0.2254, 0.7472], ["O", 0.3675, 0.7802, 0.9085], ["La", 0.5398, 0.7084, 0.9304], ["La", 0.9292, 0.8332, 0.782], ["La", 0.7154, 0.453, 0.9365], ["O", 0.0522, 0.7468, 0.7514], ["La", 0.9471, 0.5984, 0.8596], ["O", 0.1508, 0.3821, 0.6964], ["O", 0.3769, 0.9135, 0.7497], ["La", 0.6105, 0.1111, 0.7375], ["La", 0.487, 0.4368, 0.7377], ["O", 0.3388, 0.4697, 0.8997], ["O", 0.33, 0.6715, 0.6315], ["O", 0.8263, 0.153, 0.7145], ["O", 0.5105, 0.0984, 0.6917], ["O", 0.9956, 0.4889, 0.6301], ["La", 0.0462, 0.2296, 0.7381], ["La", 0.6845, 0.3963, 0.7995], ["O", 0.9974, 0.0244, 0.9626], ["O", 0.5148, 0.0032, 0.9645], ["La", 0.5803, 0.2899, 0.6621], ["O", 0.5003, 0.0364, 0.6287], ["La", 0.3463, 0.9337, 0.8048], ["O", 0.205, 0.1515, 0.8558], ["O", 0.9582, 0.4763, 0.9652], ["La", 0.6942, 0.7021, 0.669], ["O", 0.1738, 0.3604, 0.9651], ["La", 0.967, 0.8198, 0.928], ["O", 0.0476, 0.4751, 0.7482], ["La", 0.0148, 0.663, 0.663], ["La", 0.2387, 0.2308, 0.8034], ["O", 0.5437, 0.6942, 0.8566], ["O", 0.8615, 0.0991, 0.8562], ["La", 0.2811, 0.6684, 0.7329], ["O", 0.8175, 0.9477, 0.9178], ["O", 0.028, 0.212, 0.9193], ["La", 0.3295, 0.4788, 0.6634], ["O", 0.9873, 0.9852, 0.7445], ["O", 0.7401, 0.5808, 0.8385], ["La", 0.1925, 0.9736, 0.7292], ["La", 0.3226, 0.69, 0.8612], ["O", 0.8377, 0.6722, 0.6304], ["O", 0.5182, 0.3038, 0.9073], ["O", 0.8853, 0.3888, 0.8208], ["O", 0.6564, 0.8324, 0.6318], ["O", 0.3156, 0.1577, 0.6294], ["O", 0.0271, 0.2399, 0.7895], ["La", 0.4455, 0.8747, 0.6661], ["O", 0.0239, 0.0053, 0.6295], ["O", 0.1957, 0.0285, 0.9068], ["Si", 0.909, 0.0841, 0.94], ["O", 0.9457, 0.6042, 0.9126], ["O", 0.1314, 0.6946, 0.827], ["O", 0.8268, 0.6645, 0.9652], ["O", 0.8205, 0.4129, 0.6814], ["O", 0.8376, 0.15, 0.9627], ["O", 0.4753, 0.3846, 0.8134], ["O", 0.0187, 0.8642, 0.868], ["O", 0.5156, 0.4967, 0.6303], ["Si", 0.1872, 0.0038, 0.871], ["O", 0.1775, 0.9962, 0.7933], ["La", 0.1206, 0.5073, 0.7986], ["O", 0.1681, 0.8318, 0.9607], ["La", 0.7872, 0.8556, 0.8639], ["O", 0.5052, 0.4921, 0.9627], ["O", 0.344, 0.6672, 0.9643], ["O", 0.7621, 0.8776, 0.8107], ["La", 0.1398, 0.5563, 0.932], ["La", 0.9291, 0.2748, 0.6689], ["O", 0.3096, 0.9653, 0.8605], ["O", 0.3493, 0.1554, 0.9646], ["O", 0.6465, 0.337, 0.746], ["La", 0.388, 0.9963, 0.9266], ["O", 0.3684, 0.5406, 0.7627], ["O", 0.6943, 0.6332, 0.9042], ["O", 0.2211, 0.7481, 0.6916], ["O", 0.8119, 0.1598, 0.629], ["La", 0.5161, 0.4582, 0.8697], ["O", 0.2456, 0.444, 0.8324], ["La", 0.2867, 0.2814, 0.9327], ["Si", 0.1704, 0.016, 0.6437], ["O", 0.0989, 0.5108, 0.8803], ["O", 0.1503, 0.3256, 0.6304], ["O", 0.1734, 0.8705, 0.629]]}, "structure_after_r2scan": {"lattice_angstrom": [[9.228, 5.328, 0.0], [-9.228, 5.328, 0.0], [0.0, 0.0, 46.103]], "sites_fractional": [["Si", 0.9997, 0.4954, 0.5953], ["Si", 0.1666, 0.8376, 0.593], ["Si", 0.9999, 0.0012, 0.594], ["Si", 0.1619, 0.3315, 0.5955], ["Si", 0.3324, 0.6677, 0.5965], ["Si", 0.3288, 0.1652, 0.5932], ["Si", 0.5042, 0.5034, 0.5954], ["Si", 0.6636, 0.8348, 0.5974], ["Si", 0.4986, 0.0065, 0.5947], ["Si", 0.6679, 0.3339, 0.5854], ["Si", 0.832, 0.6694, 0.5953], ["Si", 0.8311, 0.1667, 0.5949], ["C", 0.1651, 0.6676, 0.582], ["C", 0.3323, 0.002, 0.5797], ["C", 0.1655, 0.1681, 0.5802], ["C", 0.3335, 0.5002, 0.5823], ["C", 0.4987, 0.8367, 0.5822], ["C", 0.4983, 0.3326, 0.5811], ["C", 0.6668, 0.6697, 0.5814], ["C", 0.832, 0.9995, 0.582], ["C", 0.6663, 0.1668, 0.5794], ["C", 0.8346, 0.5026, 0.581], ["C", 0.9983, 0.8336, 0.5804], ["C", 0.9981, 0.3318, 0.5804], ["Si", 0.1669, 0.6667, 0.5405], ["Si", 0.3327, 0.9996, 0.5394], ["Si", 0.1658, 0.1666, 0.5397], ["Si", 0.3335, 0.5007, 0.5408], ["Si", 0.4995, 0.8334, 0.5409], ["Si", 0.4988, 0.3329, 0.5389], ["Si", 0.6666, 0.6682, 0.5405], ["Si", 0.8333, 0.9995, 0.5406], ["Si", 0.6668, 0.1659, 0.5386], ["Si", 0.8344, 0.501, 0.5392], ["Si", 0.9992, 0.8334, 0.5398], ["Si", 0.0002, 0.3329, 0.5401], ["C", 0.1667, 0.5, 0.5263], ["C", 0.3333, 0.8333, 0.5263], ["C", 0.1667, 1.0, 0.5263], ["C", 0.3333, 0.3333, 0.5263], ["C", 0.5, 0.6667, 0.5263], ["C", 0.5, 0.1667, 0.5263], ["C", 0.6667, 0.5, 0.5263], ["C", 0.8333, 0.8333, 0.5263], ["C", 0.6667, 1.0, 0.5263], ["C", 0.8333, 0.3333, 0.5263], ["C", 0.0, 0.6667, 0.5263], ["C", 0.0, 0.1667, 0.5263], ["Si", 0.1667, 0.5, 0.4852], ["Si", 0.3333, 0.8333, 0.4852], ["Si", 0.1667, 1.0, 0.4852], ["Si", 0.3333, 0.3333, 0.4852], ["Si", 0.5, 0.6667, 0.4852], ["Si", 0.5, 0.1667, 0.4852], ["Si", 0.6667, 0.5, 0.4852], ["Si", 0.8333, 0.8333, 0.4852], ["Si", 0.6667, 1.0, 0.4852], ["Si", 0.8333, 0.3333, 0.4852], ["Si", 0.0, 0.6667, 0.4852], ["Si", 0.0, 0.1667, 0.4852], ["C", 0.1667, 0.6667, 0.4715], ["C", 0.3333, 0.0, 0.4715], ["C", 0.1667, 0.1667, 0.4715], ["C", 0.3333, 0.5, 0.4715], ["C", 0.5, 0.8333, 0.4715], ["C", 0.5, 0.3333, 0.4715], ["C", 0.6667, 0.6667, 0.4715], ["C", 0.8333, 0.0, 0.4715], ["C", 0.6667, 0.1667, 0.4715], ["C", 0.8333, 0.5, 0.4715], ["C", 0.0, 0.8333, 0.4715], ["C", 0.0, 0.3333, 0.4715], ["Si", 0.1667, 0.6667, 0.4306], ["Si", 0.3333, 0.0, 0.4306], ["Si", 0.1667, 0.1667, 0.4306], ["Si", 0.3333, 0.5, 0.4306], ["Si", 0.5, 0.8333, 0.4306], ["Si", 0.5, 0.3333, 0.4306], ["Si", 0.6667, 0.6667, 0.4306], ["Si", 0.8333, 0.0, 0.4306], ["Si", 0.6667, 0.1667, 0.4306], ["Si", 0.8333, 0.5, 0.4306], ["Si", 0.0, 0.8333, 0.4306], ["Si", 0.0, 0.3333, 0.4306], ["C", 1.0, 0.5, 0.417], ["C", 0.1667, 0.8333, 0.417], ["C", 0.0, 0.0, 0.417], ["C", 0.1667, 0.3333, 0.417], ["C", 0.3333, 0.6667, 0.417], ["C", 0.3333, 0.1667, 0.417], ["C", 0.5, 0.5, 0.417], ["C", 0.6667, 0.8333, 0.417], ["C", 0.5, 1.0, 0.417], ["C", 0.6667, 0.3333, 0.417], ["C", 0.8333, 0.6667, 0.417], ["C", 0.8333, 0.1667, 0.417], ["Si", 1.0, 0.5, 0.376], ["Si", 0.1667, 0.8333, 0.376], ["Si", 0.0, 0.0, 0.376], ["Si", 0.1667, 0.3333, 0.376], ["Si", 0.3333, 0.6667, 0.376], ["Si", 0.3333, 0.1667, 0.376], ["Si", 0.5, 0.5, 0.376], ["Si", 0.6667, 0.8333, 0.376], ["Si", 0.5, 1.0, 0.376], ["Si", 0.6667, 0.3333, 0.376], ["Si", 0.8333, 0.6667, 0.376], ["Si", 0.8333, 0.1667, 0.376], ["C", 0.1667, 0.6667, 0.3623], ["C", 0.3333, 0.0, 0.3623], ["C", 0.1667, 0.1667, 0.3623], ["C", 0.3333, 0.5, 0.3623], ["C", 0.5, 0.8333, 0.3623], ["C", 0.5, 0.3333, 0.3623], ["C", 0.6667, 0.6667, 0.3623], ["C", 0.8333, 0.0, 0.3623], ["C", 0.6667, 0.1667, 0.3623], ["C", 0.8333, 0.5, 0.3623], ["C", 0.0, 0.8333, 0.3623], ["C", 0.0, 0.3333, 0.3623], ["H", 0.1667, 0.6667, 0.3391], ["H", 0.3333, 0.0, 0.3391], ["H", 0.1667, 0.1667, 0.3391], ["H", 0.3333, 0.5, 0.3391], ["H", 0.5, 0.8333, 0.3391], ["H", 0.5, 0.3333, 0.3391], ["H", 0.6667, 0.6667, 0.3391], ["H", 0.8333, 0.0, 0.3391], ["H", 0.6667, 0.1667, 0.3391], ["H", 0.8333, 0.5, 0.3391], ["H", 0.0, 0.8333, 0.3391], ["H", 0.0, 0.3333, 0.3391], ["Si", 0.9921, 0.4915, 0.9997], ["Si", 0.1673, 0.83, 0.997], ["Si", 0.0005, 0.0033, 0.9994], ["Si", 0.17, 0.3385, 0.9998], ["Si", 0.3358, 0.665, 0.9992], ["Si", 0.3356, 0.1591, 0.9996], ["Si", 0.5015, 0.4995, 0.9986], ["Si", 0.6664, 0.8312, 0.001], ["Si", 0.501, 0.9966, 0.9993], ["Si", 0.6668, 0.3311, 0.009], ["Si", 0.8311, 0.6683, 0.0003], ["Si", 0.8371, 0.1622, 0.9986], ["C", 0.1636, 0.662, 0.0119], ["C", 0.3331, 0.9941, 0.0133], ["C", 0.1699, 0.1675, 0.0124], ["C", 0.3372, 0.5004, 0.0138], ["C", 0.4998, 0.8323, 0.014], ["C", 0.4989, 0.3307, 0.0137], ["C", 0.6652, 0.6638, 0.0142], ["C", 0.8346, 0.9992, 0.014], ["C", 0.6705, 0.1649, 0.0129], ["C", 0.8322, 0.501, 0.0147], ["C", 0.002, 0.8351, 0.012], ["C", 0.9987, 0.3296, 0.0136], ["Si", 0.1665, 0.666, 0.0535], ["Si", 0.3321, 0.9975, 0.054], ["Si", 0.1669, 0.1664, 0.0539], ["Si", 0.3346, 0.5008, 0.0542], ["Si", 0.499, 0.8325, 0.0543], ["Si", 0.499, 0.3333, 0.0553], ["Si", 0.6657, 0.6662, 0.0545], ["Si", 0.8343, 0.0002, 0.0545], ["Si", 0.6676, 0.1655, 0.0552], ["Si", 0.8336, 0.501, 0.0557], ["Si", 0.0007, 0.8344, 0.0537], ["Si", 0.0001, 0.3323, 0.0542], ["C", 0.1667, 0.5, 0.0681], ["C", 0.3333, 0.8333, 0.0681], ["C", 0.1667, 1.0, 0.0681], ["C", 0.3333, 0.3333, 0.0681], ["C", 0.5, 0.6667, 0.0681], ["C", 0.5, 0.1667, 0.0681], ["C", 0.6667, 0.5, 0.0681], ["C", 0.8333, 0.8333, 0.0681], ["C", 0.6667, 1.0, 0.0681], ["C", 0.8333, 0.3333, 0.0681], ["C", 0.0, 0.6667, 0.0681], ["C", 0.0, 0.1667, 0.0681], ["Si", 0.1667, 0.5, 0.1092], ["Si", 0.3333, 0.8333, 0.1092], ["Si", 0.1667, 1.0, 0.1092], ["Si", 0.3333, 0.3333, 0.1092], ["Si", 0.5, 0.6667, 0.1092], ["Si", 0.5, 0.1667, 0.1092], ["Si", 0.6667, 0.5, 0.1092], ["Si", 0.8333, 0.8333, 0.1092], ["Si", 0.6667, 1.0, 0.1092], ["Si", 0.8333, 0.3333, 0.1092], ["Si", 0.0, 0.6667, 0.1092], ["Si", 0.0, 0.1667, 0.1092], ["C", 0.1667, 0.6667, 0.1229], ["C", 0.3333, 0.0, 0.1229], ["C", 0.1667, 0.1667, 0.1229], ["C", 0.3333, 0.5, 0.1229], ["C", 0.5, 0.8333, 0.1229], ["C", 0.5, 0.3333, 0.1229], ["C", 0.6667, 0.6667, 0.1229], ["C", 0.8333, 0.0, 0.1229], ["C", 0.6667, 0.1667, 0.1229], ["C", 0.8333, 0.5, 0.1229], ["C", 0.0, 0.8333, 0.1229], ["C", 0.0, 0.3333, 0.1229], ["Si", 0.1667, 0.6667, 0.1639], ["Si", 0.3333, 0.0, 0.1639], ["Si", 0.1667, 0.1667, 0.1639], ["Si", 0.3333, 0.5, 0.1639], ["Si", 0.5, 0.8333, 0.1639], ["Si", 0.5, 0.3333, 0.1639], ["Si", 0.6667, 0.6667, 0.1639], ["Si", 0.8333, 0.0, 0.1639], ["Si", 0.6667, 0.1667, 0.1639], ["Si", 0.8333, 0.5, 0.1639], ["Si", 0.0, 0.8333, 0.1639], ["Si", 0.0, 0.3333, 0.1639], ["C", 1.0, 0.5, 0.1774], ["C", 0.1667, 0.8333, 0.1774], ["C", 0.0, 0.0, 0.1774], ["C", 0.1667, 0.3333, 0.1774], ["C", 0.3333, 0.6667, 0.1774], ["C", 0.3333, 0.1667, 0.1774], ["C", 0.5, 0.5, 0.1774], ["C", 0.6667, 0.8333, 0.1774], ["C", 0.5, 1.0, 0.1774], ["C", 0.6667, 0.3333, 0.1774], ["C", 0.8333, 0.6667, 0.1774], ["C", 0.8333, 0.1667, 0.1774], ["Si", 1.0, 0.5, 0.2185], ["Si", 0.1667, 0.8333, 0.2185], ["Si", 0.0, 0.0, 0.2185], ["Si", 0.1667, 0.3333, 0.2185], ["Si", 0.3333, 0.6667, 0.2185], ["Si", 0.3333, 0.1667, 0.2185], ["Si", 0.5, 0.5, 0.2185], ["Si", 0.6667, 0.8333, 0.2185], ["Si", 0.5, 1.0, 0.2185], ["Si", 0.6667, 0.3333, 0.2185], ["Si", 0.8333, 0.6667, 0.2185], ["Si", 0.8333, 0.1667, 0.2185], ["C", 0.1667, 0.6667, 0.2321], ["C", 0.3333, 0.0, 0.2321], ["C", 0.1667, 0.1667, 0.2321], ["C", 0.3333, 0.5, 0.2321], ["C", 0.5, 0.8333, 0.2321], ["C", 0.5, 0.3333, 0.2321], ["C", 0.6667, 0.6667, 0.2321], ["C", 0.8333, 0.0, 0.2321], ["C", 0.6667, 0.1667, 0.2321], ["C", 0.8333, 0.5, 0.2321], ["C", 0.0, 0.8333, 0.2321], ["C", 0.0, 0.3333, 0.2321], ["H", 0.1667, 0.6667, 0.2553], ["H", 0.3333, 0.0, 0.2553], ["H", 0.1667, 0.1667, 0.2553], ["H", 0.3333, 0.5, 0.2553], ["H", 0.5, 0.8333, 0.2553], ["H", 0.5, 0.3333, 0.2553], ["H", 0.6667, 0.6667, 0.2553], ["H", 0.8333, 0.0, 0.2553], ["H", 0.6667, 0.1667, 0.2553], ["H", 0.8333, 0.5, 0.2553], ["H", 0.0, 0.8333, 0.2553], ["H", 0.0, 0.3333, 0.2553], ["O", 0.4784, 0.6932, 0.6923], ["O", 0.1694, 0.0043, 0.6775], ["La", 0.8745, 0.5223, 0.7308], ["La", 0.5348, 0.6301, 0.8038], ["O", 0.5956, 0.1158, 0.7938], ["O", 0.3906, 0.7298, 0.808], ["La", 0.7972, 0.1042, 0.8112], ["O", 0.5242, 0.4325, 0.6872], ["La", 0.0753, 0.2776, 0.8696], ["O", 0.6723, 0.8305, 0.9667], ["O", 0.8696, 0.688, 0.6953], ["O", 0.71, 0.5839, 0.7693], ["O", 0.2873, 0.2061, 0.7473], ["O", 0.3686, 0.7729, 0.9087], ["La", 0.5386, 0.7003, 0.9301], ["La", 0.9284, 0.8169, 0.7817], ["La", 0.713, 0.4519, 0.9351], ["O", 0.0543, 0.7297, 0.7524], ["La", 0.9459, 0.5845, 0.8598], ["O", 0.1567, 0.3766, 0.6967], ["O", 0.38, 0.8977, 0.7495], ["La", 0.6126, 0.0954, 0.7378], ["La", 0.4873, 0.4186, 0.7379], ["O", 0.3391, 0.4649, 0.9011], ["O", 0.3276, 0.6657, 0.6317], ["O", 0.8315, 0.1426, 0.7138], ["O", 0.5076, 0.0881, 0.6925], ["O", 0.9922, 0.4838, 0.63], ["La", 0.0517, 0.2157, 0.738], ["La", 0.6849, 0.3794, 0.8001], ["O", 0.9978, 0.0195, 0.9627], ["O", 0.519, 0.0094, 0.9647], ["La", 0.5812, 0.2764, 0.6635], ["O", 0.501, 0.0376, 0.629], ["La", 0.343, 0.9148, 0.8041], ["O", 0.2031, 0.1402, 0.8566], ["O", 0.9531, 0.4682, 0.9655], ["La", 0.6936, 0.6921, 0.6693], ["O", 0.1735, 0.3555, 0.9651], ["La", 0.972, 0.8137, 0.9281], ["O", 0.0483, 0.4585, 0.7485], ["La", 0.0153, 0.6583, 0.663], ["La", 0.2379, 0.2133, 0.8033], ["O", 0.543, 0.6802, 0.8572], ["O", 0.8524, 0.0798, 0.8564], ["La", 0.2809, 0.6504, 0.7324], ["O", 0.8181, 0.9381, 0.9181], ["O", 0.0254, 0.2053, 0.9193], ["La", 0.3317, 0.4698, 0.6631], ["O", 0.991, 0.9714, 0.7445], ["O", 0.7365, 0.5642, 0.8396], ["La", 0.1931, 0.9546, 0.7284], ["La", 0.3215, 0.6758, 0.8615], ["O", 0.8385, 0.6679, 0.6304], ["O", 0.5154, 0.2932, 0.9075], ["O", 0.8853, 0.371, 0.8221], ["O", 0.6551, 0.8289, 0.6325], ["O", 0.3143, 0.1553, 0.6296], ["O", 0.027, 0.2236, 0.7899], ["La", 0.4446, 0.8649, 0.6658], ["O", 0.0236, 0.0032, 0.6297], ["O", 0.1979, 0.0205, 0.9072], ["Si", 0.9078, 0.0759, 0.94], ["O", 0.9459, 0.5946, 0.9129], ["O", 0.1307, 0.6786, 0.8275], ["O", 0.8262, 0.6606, 0.9654], ["O", 0.8232, 0.4044, 0.6812], ["O", 0.8377, 0.1439, 0.9628], ["O", 0.4753, 0.3667, 0.8138], ["O", 0.02, 0.8517, 0.869], ["O", 0.5189, 0.4919, 0.6301], ["Si", 0.188, 0.9928, 0.8713], ["O", 0.1721, 0.9771, 0.7954], ["La", 0.1212, 0.4912, 0.7988], ["O", 0.1682, 0.8315, 0.9612], ["La", 0.7861, 0.8385, 0.8636], ["O", 0.5056, 0.4874, 0.9631], ["O", 0.3423, 0.6635, 0.9642], ["O", 0.7609, 0.8602, 0.8107], ["La", 0.1375, 0.5406, 0.932], ["La", 0.9346, 0.2701, 0.6689], ["O", 0.3106, 0.9546, 0.861], ["O", 0.3532, 0.156, 0.9649], ["O", 0.6505, 0.3215, 0.7465], ["La", 0.3905, 0.9897, 0.926], ["O", 0.365, 0.519, 0.7626], ["O", 0.6942, 0.6192, 0.9048], ["O", 0.221, 0.7436, 0.692], ["O", 0.8067, 0.1616, 0.6291], ["La", 0.5073, 0.441, 0.8688], ["O", 0.2492, 0.4297, 0.8336], ["La", 0.2844, 0.273, 0.9325], ["Si", 0.1695, 0.0127, 0.6437], ["O", 0.0958, 0.4959, 0.8809], ["O", 0.1489, 0.3215, 0.6305], ["O", 0.1728, 0.8676, 0.6292]]}, "definitions": "The barrier for holes is the channel's valence edge less the insulator's, and that for electrons is the insulator's conduction edge less the channel's. By our own rule, the glass's valence edge passes over one filled level for every 20 anions, which in oxides usually puts it 0.2 to 0.7 eV under the highest, and with nitrogen can put it further. Its conduction edge passes over up to as many empty levels that are spread over fewer than ten atoms.", "run_times": ["r²SCAN and HSE06 on the channel's crystal (8 atoms): 8 s on 16 vCPUs (Intel Xeon).", "melt, quench and vibrations of the glass with PET-MAD, 6 runs (97 atoms): 786 to 857 s each on 4 vCPUs (Intel Xeon).", "r²SCAN relaxation of the glass in the DFT code, 6 runs (97 atoms): 129 to 767 s each on 16 vCPUs (AMD EPYC, Intel Xeon).", "levels of the glass in the DFT code, once with HSE06 and twice with dielectric-dependent PBE0, 6 runs (97 atoms): 252 to 488 s each on 16 vCPUs (AMD EPYC, Intel Xeon).", "melt and quench of the insulator on the channel with PET-MAD, 10 runs (264 atoms): 688 to 2,814 s each on 16 vCPUs (AMD EPYC, Intel Xeon).", "r²SCAN relaxation of the stack in the DFT code, 10 runs (360 atoms): 209 to 677 s each on 16 vCPUs (Intel Xeon)."]}